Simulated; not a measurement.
{"formula": "Y2CrSbO7", "space_group": "Imma", "property": "lattice thermal conductivity", "of": {"temperature_K": 600}, "method": {"name": "the phonons' Boltzmann equation with three-phonon, four-phonon and isotope scattering but none by spins, and wave-like tunnelling between branches, on forces from r²SCAN+U", "program": "The DFT code, phono3py 4.13 and FourPhonon 1.3, with our own scripts for the force constants", "known_error": "In our test of r²SCAN near 300 K on 7 crystals with such strongly damped phonons, it was typically a factor of 1.4 from the measured value, and mostly too low. None of those was a metal or a magnet, or held hydrogen."}, "notes": ["The crystal is taken as perfectly ordered, and any mixing of its elements on one kind of site, as in a solid solution, would usually lower the conductivity, and greatly if their masses differ widely.", "The conductivity is a mean over directions, for the perfect lattice as it is at 0 K, whether or not that survives to this temperature.", "The force constants were fitted to the forces in 64 randomly displaced supercells, with Born charges found by perturbation theory with PBEsol+U, on the crystal as relaxed in that, with a U of 2.8 eV on Cr.", "The forces are those of the ferromagnetic state that was calculated, at 0 K. Heat that the spins carry is left out, and so is their scattering of phonons. That scattering would lower the lattice's part, above all where the spins are disordered. In our test at 300 K, MnF₂, MnO and MnTe, and NiO and Fe₂O₃ with a U, came out at 0.7 to 1.4 times their measured conductivities, but Cr₂O₃ at 3.4 times.", "The strongest bonds set the cubic forces' share, which says little of a loosely held atom.", "The carriers' medians are weighted by the heat that each mode carries, and that of the free path needn't be the product of the other two. These medians follow whichever modes still carry the heat, so more scattering can raise them.", "Branches are counted from the lowest at each wavevector.", "The phonons' mesh has 250 wavevectors, and a listed mode's share of the heat is that of all its equivalent wavevectors together. The modes nearest Γ also stand for the longer waves that the mesh misses, so their shares, and those of the lowest frequencies, depend on the mesh. The four-phonon rates are sampled at random, so the lifetime and share of a mode that is scattered mostly that way can be far off.", "Tunnelling between branches is in the conductivity, and is left out of the shares of the heat and of the medians.", "An element's sites are numbered in the order in which the structure lists them.", "The heat capacity and the diffusivity too are the vibrations' alone.", "Wavevectors q are in the reciprocal axes of the conventional cell.", "The values leave out spin–orbit coupling.", "The remaining notes are on the crystal's structure and ground state.", "In our tests on oxides, the gap in r²SCAN with a U missed measured ones by 0.5 eV on average, and was about as often too wide as too narrow.", "r²SCAN+U can choose the wrong magnetic order, or give one to a crystal that really has none."], "caution": "Some of these results are doubtful; see the notes after them.", "structure": {"cell": {"a": 7.186, "b": 7.253, "c": 10.154}, "sites": [["Y", "4a", 0, 0, 0], ["Y", "4c", 0.25, 0.25, 0.25], ["Cr", "4d", 0.25, 0.25, 0.75], ["Sb", "4b", 0, 0, 0.5], ["O", "4e", 0, 0.25, 0.1277], ["O", "4e", 0, 0.25, 0.4197], ["O", "4e", 0, 0.25, 0.8387], ["O", "16j", 0.2039, 0.0387, 0.6261]], "relaxed_in": "r²SCAN+U (U = 1 eV on Cr)", "starting_structure": "a calculated one from the Materials Project"}, "values": {"conductivity_W_per_m_K": 2.2, "conductivity_by_axis_W_per_m_K": {"a": 2.0, "b": 2.5, "c": 2.0}, "isotopically_pure_conductivity_W_per_m_K": 2.2, "conductivity_in_100_nm_grains_W_per_m_K": 1.9, "conductivity_by_axis_within_one_100_nm_grain_W_per_m_K": {"a": 1.9, "b": 2.1, "c": 1.8}, "frequency_below_which_heat_is_carried_in_100_nm_grains_cm-1": {"50%": 84, "90%": 414}, "percent_of_heat_by_the_lowest_three_branches_in_100_nm_grains": 47, "lattice_thermal_diffusivity_mm2_per_s": 0.69, "isochoric_heat_capacity_MJ_per_m3_K": 3.18, "heat_carriers": {"median_free_path_nm": 10, "median_speed_km_per_s": 3.8, "median_lifetime_ps": 2.2, "percent_of_heat_capacity_that_carries_half_the_heat": 0.38}, "frequency_below_which_heat_is_carried_cm-1": {"50%": 77, "90%": 345}, "percent_of_heat_by_frequency_cm-1": {"0 to 100": 67, "100 to 200": 16, "200 to 300": 5, "300 to 400": 3, "400 to 500": 2, "500 to 600": 2, "over 600": 5}, "percent_of_heat_by_branch": {"1": 15, "2": 32, "3": 6, "4": 13, "5": 6, "6": 1, "7 to 66": 26}, "modes_that_carry_the_most_heat": [{"branch": 2, "at": "q = (0, 1/5, 0)", "equivalent_wavevectors": 2, "frequency_cm-1": 40, "speed_km_per_s": 4.2, "lifetime_ps": 23, "percent_of_heat": 7.3}, {"branch": 2, "at": "q = (0, 1/5, 1/5)", "equivalent_wavevectors": 4, "frequency_cm-1": 48, "speed_km_per_s": 4.0, "lifetime_ps": 10, "percent_of_heat": 4.7}, {"branch": 1, "at": "q = (0, 1/5, 1/5)", "equivalent_wavevectors": 4, "frequency_cm-1": 48, "speed_km_per_s": 3.9, "lifetime_ps": 10, "percent_of_heat": 4.2}, {"branch": 2, "at": "q = (1/5, 0, 1/5)", "equivalent_wavevectors": 4, "frequency_cm-1": 49, "speed_km_per_s": 4.0, "lifetime_ps": 9.0, "percent_of_heat": 4.1}, {"branch": 4, "at": "q = (1/5, 0, 1/5)", "equivalent_wavevectors": 4, "frequency_cm-1": 84, "speed_km_per_s": 7.0, "lifetime_ps": 2.5, "percent_of_heat": 3.4}, {"branch": 4, "at": "q = (0, 1/5, 1/5)", "equivalent_wavevectors": 4, "frequency_cm-1": 85, "speed_km_per_s": 7.1, "lifetime_ps": 2.2, "percent_of_heat": 3.2}, {"branch": 2, "at": "q = (1/5, 0, 0)", "equivalent_wavevectors": 2, "frequency_cm-1": 40, "speed_km_per_s": 4.1, "lifetime_ps": 9.4, "percent_of_heat": 3.0}, {"branch": 4, "at": "q = (0, 1/5, 0)", "equivalent_wavevectors": 2, "frequency_cm-1": 70, "speed_km_per_s": 7.1, "lifetime_ps": 3.1, "percent_of_heat": 2.9}], "heat_capacity_weighted_anharmonic_linewidth_percent_of_frequency": 7.0, "cubic_forces_at_classical_thermal_displacements_percent_of_harmonic": 18, "four_phonon_percent_of_heat_carrying_phonons_scattering": 20, "tunnelling_percent_of_conductivity": 34}, "ground_state": {"method": "r²SCAN+U", "program": "dft", "energy_above_hull_meV_per_atom": 0, "magnetic_order": "ferromagnetic", "kind_of_order_is_decided_in_this_method": false}, "notes_on_the_results": {"notes": ["The conductivity would be 31% higher without four-phonon scattering, and unchanged in the relaxation-time approximation.", "Our own correction for the longest sound waves, which phono3py's mesh samples poorly, gives 13% of the conductivity.", "The grains' walls are taken to scatter every phonon. The conductivity in grains includes 0.75 W/(m K) of tunnelling, which was calculated again with the walls' scattering added to the modes' widths. The values by axis within one grain include tunnelling.", "Tunnelling isn't calculated again for the mean values without four-phonon scattering and with one isotope of each element, but is held at 0.75 W/(m K).", "By the fitted force constants, the lowest optical mode at Γ is 49 cm⁻¹, with 98% of its kinetic energy on Y (81% on Y1 and 17% on Y2); and the lowest mode of the waves that double the cell, at q = (1/2, 0, 1/2), is 55 cm⁻¹, with 99% of its kinetic energy on Y (91% on Y1). A mode can be low because its atoms are heavy, so these shares needn't show which atom is held most loosely.", "At 600 K its phonons are strongly damped. Heat then also shifts their frequencies, which is left out, and can change the value by a third or more.", "A separate calculation of its harmonic spectrum, by frozen waves, found no imaginary mode at its own wavevectors.", "The remaining notes are on the crystal's structure and ground state.", "The magnetic order is undecided, since the lowest states are too close to rank with confidence.", "The gap depends on the order: in r²SCAN+U and on the same k-points, another state, with opposed spins and no net moment, has a gap that is 0.12 eV wider."]}, "run_times": {"this_property": ["Drawing of randomly displaced supercells: 3 s on 4 vCPUs (AMD EPYC).", "r²SCAN+U single point, 68 runs (spin-polarised): from 10 s (66 atoms, 4 k-points) to 57 s (110 atoms, 9 k-points) on 16 vCPUs (AMD EPYC), summing to 25 min.", "PBEsol+U single point (22 atoms, 48 k-points, spin-polarised): 15 s on 4 vCPUs (AMD EPYC).", "PBEsol+U single point (22 atoms, 144 k-points, spin-polarised): 13 s on 16 vCPUs (AMD EPYC).", "PBEsol+U relaxation (22 atoms, 48 k-points, spin-polarised, 6 steps): 15 s on 16 vCPUs (AMD EPYC).", "PBEsol+U single point with band energies, 2 runs (22 atoms, 144 k-points, spin-polarised): 12 s (bands at 8 k-points) and 19 s (bands at 55 k-points) on 16 vCPUs (AMD EPYC).", "PBEsol+U DFPT permittivity and Born charges with their ground state (22 atoms, 4×4×4 k-mesh, further k-points of its own for the field's response, spin-polarised): 55 s on 16 vCPUs (AMD EPYC).", "phono3py and FourPhonon, phonon Boltzmann transport with three-phonon scattering and randomly sampled four-phonon processes, after a fit of force constants to given forces (22 atoms, 250 three-phonon q-points): 4.8 min on 16 vCPUs (AMD EPYC).", "Together these used 8.4 vCPU-hours."]}}